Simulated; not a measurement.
{"formula": "C15H16ClNO2S", "space_group": "P-1", "property": "spin–orbit splittings at the band edges", "method": {"name": "r²SCAN with spin–orbit coupling", "program": "dft", "known_error": "In our tests on 11 semiconductors with no atom heavier than tellurium, r²SCAN's split-off energies were typically 5% under the measured ones (in Carrier and Wei, arXiv:cond-mat/0403409), while its gaps are usually too narrow, and its spin splittings have had only one test against measurement (Sakano et al., arXiv:1205.3005)."}, "notes": ["The bands, and so the gap, were made self-consistent with spin–orbit coupling, with no atom moved.", "The crystal has an inversion, which with time reversal keeps every level twofold, so no band's spins are split.", "Coordinates of k are in the reciprocal axes of the conventional cell.", "The remaining notes are on the crystal's structure and ground state.", "In a crystal of molecules, the gap in r²SCAN+rVV10 was typically 35 to 45% narrower than by G₀W₀ in our tests."], "structure": {"cell": {"a": 8.086, "b": 8.218, "c": 10.811, "alpha": 90, "beta": 94.96, "gamma": 110.33}, "sites": [["C", "2i", 0.0106, 0.3809, 0.2908], ["C", "2i", 0.0811, 0.3441, 0.6213], ["C", "2i", 0.1112, 0.7905, 0.0695], ["C", "2i", 0.0969, 0.6682, 0.382], ["C", "2i", 0.1344, 0.2061, 0.5645], ["C", "2i", 0.1648, 0.6295, 0.719], ["C", "2i", 0.1447, 0.5293, 0.3422], ["C", "2i", 0.2104, 0.4941, 0.6741], ["C", "2i", 0.3027, 0.8202, 0.1066], ["C", "2i", 0.332, 0.1303, 0.8413], ["C", "2i", 0.3321, 0.5321, 0.3552], ["C", "2i", 0.3928, 0.7545, 0.027], ["C", "2i", 0.4009, 0.9098, 0.2152], ["C", "2i", 0.4204, 0.0682, 0.7593], ["C", "2i", 0.4287, 0.2199, 0.948], ["H", "2i", 0.0262, 0.7266, 0.1412], ["H", "2i", 0.0741, 0.1754, 0.4692], ["H", "2i", 0.0459, 0.2724, 0.2601], ["H", "2i", 0.0679, 0.7097, -0.0154], ["H", "2i", 0.0907, 0.9134, 0.0527], ["H", "2i", 0.091, 0.0852, 0.6138], ["H", "2i", 0.2678, 0.7457, 0.7581], ["H", "2i", 0.1928, 0.1119, 0.822], ["H", "2i", 0.2776, 0.2499, 0.563], ["H", "2i", 0.3486, 0.5061, 0.6777], ["H", "2i", 0.3213, 0.6807, 0.9442], ["H", "2i", 0.3346, 0.8169, 0.485], ["H", "2i", 0.3324, 0.3995, 0.3582], ["H", "2i", 0.3501, 0.0031, 0.6732], ["H", "2i", 0.4037, 0.5932, 0.2765], ["H", "2i", 0.4074, 0.6022, 0.4395], ["O", "2i", 0.154, 0.0237, 0.2755], ["O", "2i", 0.4429, 0.122, 0.4041], ["N", "2i", 0.2304, 0.8277, 0.4294], ["S", "2i", 0.3035, 0.9866, 0.3323], ["Cl", "2i", 0.3269, 0.3031, 0.0533]], "relaxed_in": "r²SCAN+rVV10", "starting_structure": "a measured one from the Crystallography Open Database"}, "values": {"r²SCAN_gap_without_the_coupling_eV": 3.67, "r²SCAN_gap_with_the_coupling_eV": 3.67, "valence_top_at": "near k = (−0.33, 0.42, 0.33)", "conduction_bottom_at": "zone-boundary point k = (−0.5, 0.5, 0.5)", "valence_spin_splitting_meV": 0, "valence_spin_splitting_coefficient_α_eV_Å": 0, "conduction_spin_splitting_meV": 0, "conduction_spin_splitting_coefficient_α_eV_Å": 0}, "ground_state": {"method": "r²SCAN+rVV10", "program": "dft", "energy_above_hull_meV_per_atom": 207, "magnetic_order": "none"}, "notes_on_the_results": {"notes": ["Without the coupling, neither edge is a threefold level that lies clear of the other bands, so no split-off energy is given.", "The remaining notes are on the crystal's structure and ground state.", "Its volume ends 8% smaller than in the measured structure from which it began. The calculation leaves out thermal and zero-point expansion."]}, "run_times": {"this_property": ["r²SCAN single point, 2 runs (72 atoms): 9 s (18 k-points) and 25 s (60 k-points) on 16 vCPUs.", "r²SCAN single point with band energies, 3 runs (72 atoms, 18 k-points): from 16 s (bands at 38 k-points) to 21 s (bands at 66 k-points) on 16 vCPUs, summing to 56 s.", "r²SCAN+SOC single point with band energies (72 atoms, 18 k-points, with a search for the band edges over many further k-points): 41 s on 16 vCPUs (Intel Xeon).", "Together these used 35 vCPU-minutes."]}}